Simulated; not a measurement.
{"formula": "LaMg6In2", "space_group": "P4/mmm", "property": "plasma frequency and Fermi velocity", "method": {"name": "r²SCAN", "program": "The DFT code and BoltzTraP2 26.3.1", "known_error": "In our tests on 28 metals, its plasma frequencies missed the measured ones by 13% in the median and were mostly too high, most of all in the magnets Fe and FeSn, at 1.7 and 2.6 times the measured."}, "notes": ["BoltzTraP2 interpolated the bands from 594 irreducible k-points. The sums over the Fermi surface are at 300 K, without spin–orbit coupling. The plasma frequency is Drude's, unscreened. All electrons are taken to have one mean free path λ, which isn't calculated. Correlations that make electrons heavier are left out."], "values": {"plasma_frequency_eV": 4.54, "rms_fermi_velocity_1e5_m_per_s": 7.43, "resistivity_times_mean_free_path_1e-16_ohm_m2": 19.0, "lowest_plasma_frequency_eV": 4.54, "highest_plasma_frequency_eV": 4.55, "resistivity_times_mean_free_path_along_best_axis_1e-16_ohm_m2": 18.8, "resistivity_times_mean_free_path_along_worst_axis_1e-16_ohm_m2": 19.4}, "structure": {"cell": {"a": 4.606, "c": 10.585}, "sites": [["La", "1a", 0, 0, 0], ["Mg", "1b", 0, 0, 0.5], ["Mg", "1d", 0.5, 0.5, 0.5], ["Mg", "4i", 0, 0.5, 0.294], ["In", "2h", 0.5, 0.5, 0.131]], "relaxed_in": "r²SCAN", "starting_structure": "a calculated one from the Alexandria database"}, "ground_state": {"method": "r²SCAN", "program": "dft", "energy_above_hull_meV_per_atom": 17, "magnetic_order": "none"}, "notes_on_the_results": {"notes": ["The plasma frequency is 4.54 eV in the ab plane and 4.55 along c, with a root mean square of 4.54. On their own k-mesh, these sums have 0.36 states per eV and atom at the Fermi level.", "The resistivity times λ is 18.8 × 10⁻¹⁶ Ω m² in the ab plane and 19.4 along c, with a harmonic mean of 19.0."]}, "run_times": {"this_property": ["r²SCAN single point with band energies (9 atoms, 196 k-points, bands at 40 k-points): 13 s on 4 vCPUs (AMD EPYC).", "r²SCAN single point with band energies, 6 runs (9 atoms, 196 k-points): from 8 s (bands at 228 k-points) to 14 s (bands at 594 k-points) on 16 vCPUs (AMD EPYC), summing to 62 s.", "BoltzTraP2, band interpolation and Boltzmann transport, 4 runs (9 atoms): from 10 s (6 bands, 40 irreducible k-points) to 15 s (8 bands, 594 irreducible k-points) on 4 vCPUs (AMD EPYC), summing to 52 s.", "Together these used 21 vCPU-minutes."]}}